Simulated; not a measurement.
{"formula": "TaNbS4", "space_group": "Pm", "property": "relaxed structure and formation energy", "method": {"name": "r²SCAN+rVV10", "program": "dft", "known_error": "On layered crystals in our tests, it missed measured formation enthalpies by 0.08 eV per atom and volumes by 1.9% on average. Its competing phases and elements may have used one too. Put on one zero, their energies agreed within 0.13 meV per atom in nine of ten, but about one magnetic run in fifty ended in another state."}, "notes": ["A learned potential took the relaxation's first steps, and DFT finished it. No distortion of lower symmetry was looked for, except any that an order of spins or orbitals brings, so the crystal may be unstable against one.", "The values with spin–orbit coupling rest on a further run, with no atom moved and the spins started along c. All the others leave it out.", "The hull is built from a list of measured and predicted phases of these elements, in the same method. Most of those were relaxed by a learned potential and then loosely by DFT, which in a few left the potential's cell as it was.", "In our tests the cohesive energies of 22 transition metals missed by 0.4 eV per atom on average, and a compound carries its elements' errors in proportion.", "A label such as S1 counts that element's sites, in the structure's order.", "The formation energy is relative to bcc Ta, bcc Nb and orthorhombic S₈.", "Its gap is called direct or indirect in the zone of the magnetic cell, which is twice as large as the crystal's primitive cell and folds its bands.", "r²SCAN+rVV10 can choose the wrong magnetic order, or give one to a crystal that really has none."], "caution": "Some of these results are doubtful; see the notes after them.", "values": {"formation_energy_eV_per_atom": -1.222, "energy_above_hull_meV_per_atom": 0, "cohesive_energy_eV_per_atom": 5.79, "band_gap_eV": 0.2, "gap_is_direct": false, "least_direct_gap_eV": 0.31, "density_g_per_cm3": 5.65, "volume_Å3_per_atom": 19.71, "magnetic_order": "antiferromagnetic", "kind_of_order_is_decided_in_this_method": true, "net_moment_μB_per_formula_unit": 0.0, "formation_energy_with_spin_orbit_eV_per_atom": -1.22, "band_gap_with_spin_orbit_eV": 0.15, "dimensions_of_bonding": 2, "is_polar": true, "nearest_neighbours_Å": {"Ta–S": 2.46, "Nb–S": 2.48}, "neighbours": {"Ta": "6 S (2 at 2.46, 2 at 2.47 and 2 at 2.48 Å), 4 Nb (2 at 3.31 and 2 at 3.35 Å) and 2 Ta at 3.33 Å [TaS₆ trigonal prism]", "Nb": "6 S (4 at 2.48 and 2 at 2.49 Å), 4 Ta (2 at 3.31 and 2 at 3.35 Å) and 2 Nb at 3.33 Å [NbS₆ trigonal prism]", "S1": "1 Ta at 2.46 Å and 2 Nb at 2.49 Å", "S2": "1 Ta at 2.46 Å and 2 Nb at 2.48 Å", "S3": "2 Ta at 2.48 Å and 1 Nb at 2.48 Å", "S4": "2 Ta at 2.47 Å and 1 Nb at 2.48 Å"}, "lowest_mixture_of_other_formulas": [{"formula": "NbS2", "space_group": "P6_3/mmc", "share_of_atoms": 0.5, "formation_energy_eV_per_atom": -1.225, "structure_is_from": "the Materials Project"}, {"formula": "TaS2", "space_group": "P6_3/mmc", "share_of_atoms": 0.5, "formation_energy_eV_per_atom": -1.209, "structure_is_from": "the Materials Project"}], "energy_above_that_mixture_meV_per_atom": -5}, "structure": {"cell": {"a": 5.774, "b": 3.332, "c": 6.441, "beta": 107.4}, "sites": [["Ta", "1a", 0, 0, 0], ["Nb", "1b", 0.5038, 0.5, 0], ["S", "1a", 0.587, 0, 0.7445], ["S", "1a", 0.7573, 0, 0.2547], ["S", "1b", 0.0841, 0.5, 0.7475], ["S", "1b", 0.2524, 0.5, 0.2518]], "relaxed_in": "r²SCAN+rVV10", "before_relaxation": {"source": "a calculated one, made by putting other elements into a structure from the Materials Project or the Crystallography Open Database and relaxing it with the learned potential PET-OMat", "space_group": "Pm", "cell": {"a": 5.813, "b": 3.357, "c": 6.964, "beta": 106.12}, "sites": [["Ta", "1a", 0, 0, 0], ["Nb", "1b", 0.4995, 0.5, 0], ["S", "1a", 0.5919, 0, 0.7667], ["S", "1a", 0.7472, 0, 0.2336], ["S", "1b", 0.0858, 0.5, 0.767], ["S", "1b", 0.2406, 0.5, 0.2332]]}}, "notes_on_the_results": {"notes": ["Through its 6 S, Ta shares edges with 2 Ta and 4 Nb. Through its 6 S, Nb shares edges with 4 Ta and 2 Nb.", "The strongest bonds, judged by their lengths, form layers, and the shortest contact between those is S–S at 3.57 Å.", "Another structure of this formula, one from OQMD in space group Amm2, lies 5 meV per atom above the crystal, which counts as a tie, and has nearly the same volume.", "The relaxed crystal is itself among the listed phases, one from our own calculations.", "Spin–orbit coupling changes the gap by at most a third, and on average narrows the direct gaps by under a third of the least one, so the bands are taken not to be inverted by it.", "Calculated moments can open a gap as narrow as this crystal's in one that is really a metal, as r²SCAN's do in TaSe₂, though a real gap may also be wider."]}, "run_times": {"relaxation_and_ground_state": ["r²SCAN+rVV10 single point, 6 runs (6 atoms): from 13 s (270 k-points, light settings) to 25 s (270 k-points, spin-polarised, light settings) on 4 vCPUs (AMD EPYC), summing to 1.8 min.", "r²SCAN+rVV10 single point, 20 runs (spin-polarised, light settings): from 7 s (6 atoms, 280 k-points) to 21 s (6 atoms, 288 k-points) on 16 vCPUs, summing to 4.3 min.", "r²SCAN+rVV10 relaxation, 5 runs (spin-polarised): from 25 s (6 atoms, 288 k-points, 7 steps) to 45 s (6 atoms, 756 k-points, 5 steps) on 16 vCPUs (AMD EPYC), summing to 2.7 min.", "r²SCAN+rVV10 single point (6 atoms, 270 k-points, spin-polarised, light settings): 3.5 min on 4 vCPUs (AMD EPYC).", "r²SCAN+rVV10 single point with band energies, 4 runs (12 atoms, spin-polarised): from 11 s (60 k-points, bands at 15 k-points) to 34 s (384 k-points, bands at 155 k-points) on 16 vCPUs (AMD EPYC), summing to 1.7 min.", "r²SCAN+rVV10+SOC single point with band energies, 2 runs (12 atoms, 60 k-points): 76 s (bands at 15 k-points) and 9.2 min (with a search for the band edges over many further k-points) on 16 vCPUs (AMD EPYC).", "Together these used 5.5 vCPU-hours."]}}